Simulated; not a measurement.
{"series": "SiBr2CH3* → CH3* + SiBr2*, on the clean faces of conductors", "what_changes": "the face", "about": "These values are gathered from the members' own records, and the series may have further members that aren't given here. A pair of members is compared in the methods that have both. The methods disagree on it if two put it in opposite orders, each by more than any stated margin, and it's otherwise too close to tell if one is within that margin. Signs are counted likewise. A percentage is null where the mean size is within the margin. Agreement between methods doesn't show that they're right.", "quantities": [{"quantity": "the reaction's energy, in eV", "methods_and_checks": ["Plane-wave PAW DFT. rev-vdW-DF2 made the structures and vibrations, from starts that learned potentials proposed, and r²SCAN+rVV10, optB88-vdW and RPBE are single points on those structures. optB88-vdW is close kin to rev-vdW-DF2, so their agreement shows little, and RPBE has no dispersion, so it binds large fragments too weakly. A star marks what is adsorbed. Each fragment is alone in its cell on a clean face, where a film that grows is crowded and rough. Energies are electronic, with no zero-point energy unless they say so. Against 9 binding energies of H, O and small molecules on Ru, Rh and Ir, derived from measurements, the mean absolute error was 0.33 eV (29% of the mean size) in rev-vdW-DF2, 0.49 (43%) in r²SCAN+rVV10, 0.33 (29%) in optB88-vdW and 0.29 (25%) in RPBE. In rev-vdW-DF2, all of them were too strong. RPBE's error is mostly that of NH₃ and two alkanes, which it binds too weakly or not at all. In rev-vdW-DF2, 7 differences between them of over 0.2 eV (0.61 on average) were 25% off, and 100% had the right sign. So rev-vdW-DF2 missed our pass mark (0.2 eV and 25%, with differences under 50% off and 85% right in sign). Trends between faces are barely tested. No measured case had a halogen, a precursor or a large ligand, or was on Mo or a compound."], "members": [{"member": "C49-TiSi₂(021)", "rev-vdW-DF2": -0.29, "r²SCAN+rVV10": -0.36, "optB88-vdW": -0.18}, {"member": "C54-TiSi₂(111)", "rev-vdW-DF2": 0.32, "r²SCAN+rVV10": 0.3, "optB88-vdW": 0.39, "RPBE": 0.32}, {"member": "HfSi(210)", "rev-vdW-DF2": 0.76, "r²SCAN+rVV10": 0.88, "optB88-vdW": 0.86, "RPBE": 1.05}, {"member": "Mo(110)", "rev-vdW-DF2": -1.45, "r²SCAN+rVV10": -1.69, "optB88-vdW": -1.28, "RPBE": -1.41}, {"member": "Mo₃Si(110)", "rev-vdW-DF2": 0.39, "r²SCAN+rVV10": 0.37, "optB88-vdW": 0.41, "RPBE": 0.23}, {"member": "Mo₅Si₃(110)", "rev-vdW-DF2": -0.17, "r²SCAN+rVV10": -0.2, "RPBE": -0.15}, {"member": "NbSi₂(10-12)", "rev-vdW-DF2": 0.01, "r²SCAN+rVV10": -0.1, "optB88-vdW": 0.08, "RPBE": 0.06}, {"member": "ScSi(010)", "rev-vdW-DF2": -0.25, "r²SCAN+rVV10": -0.18, "optB88-vdW": -0.27, "RPBE": -0.16}, {"member": "TaSi₂(10-12)", "r²SCAN+rVV10": 0.06, "optB88-vdW": 0.15, "RPBE": 0.19}, {"member": "TiSi(210)", "rev-vdW-DF2": 0.6, "r²SCAN+rVV10": 0.74, "optB88-vdW": 0.69, "RPBE": 0.86}, {"member": "ZrSi₂(021)", "rev-vdW-DF2": -0.29, "r²SCAN+rVV10": -0.35, "optB88-vdW": -0.19, "RPBE": -0.28}, {"member": "hexagonal MoSi₂(10-11)", "rev-vdW-DF2": -0.46, "r²SCAN+rVV10": -0.49, "optB88-vdW": -0.4, "RPBE": -0.22}, {"member": "tetragonal MoSi₂(110)", "rev-vdW-DF2": 0.51, "r²SCAN+rVV10": 0.61, "optB88-vdW": 0.52, "RPBE": 0.68}, {"member": "tetragonal MoSi₂(112)", "rev-vdW-DF2": -0.18, "r²SCAN+rVV10": -0.22, "optB88-vdW": -0.11, "RPBE": -0.01}, {"member": "tetragonal WSi₂(112)", "rev-vdW-DF2": -0.27, "r²SCAN+rVV10": -0.34, "optB88-vdW": -0.19, "RPBE": -0.09}]}, {"quantity": "the barrier, as the rise from the reactants to the highest of them, the top and the products, in eV"}]}